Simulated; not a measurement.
{"formula": "PtRuO4", "space_group": "P2_1/c", "property": "electric field gradients and quadrupole couplings", "method": {"name": "r²SCAN", "program": "dft", "known_error": "In our tests on 74 crystals, none a known magnet or with a U, 83 quadrupole couplings lay typically 10% from the measured ones, but small ones can be far off, and in four salts with nearly degenerate d orbitals Fe's Mössbauer splittings were mostly 1.6 to 3 times too large."}, "notes": ["The gradients are for atoms at rest. Vzz is the tensor's principal value of largest size. A coupling is the size of eQVzz/h, for the isotope's tabulated quadrupole moment Q (Stone, IAEA, INDC(NDS)-0833, 2021). A site's number counts its element's sites in the structure's order.", "Spin–orbit coupling is left out, which can move the gradients at and beside Pt. In our tests it moved some heavy elements' by next to nothing, and Bi's in Bi₂Se₃ by over half.", "The gradients are those of the magnetic state, whose order, uneven filling of the orbitals or slight distortion can give a site a gradient or an asymmetry that the structure's symmetry forbids. Where it makes a site's atoms differ, the largest is given. An NQR line leaves out the hyperfine field of that order, which would split it.", "The remaining notes are on the crystal's structure and ground state.", "The magnetic orders were compared without spin–orbit coupling, which is strong on Ru, and can change which is lowest.", "r²SCAN can choose the wrong magnetic order, or give one to a crystal that really has none."], "caution": "The crystal's structure or ground state is in some doubt; see the notes after the results.", "values": {"sites": {"Pt": {"Vzz_1e21_V_per_m2": null}, "Ru": {"Vzz_1e21_V_per_m2": 12.4, "asymmetry": 0.58, "isotope": "101Ru", "quadrupole_coupling_size_MHz": 138, "highest_NQR_line_MHz": 39.2}, "O1": {"Vzz_1e21_V_per_m2": -14.4, "asymmetry": 0.46, "Vzz_axis": "at 88° to its shortest bond (to Ru)", "isotope": "17O", "quadrupole_coupling_size_MHz": 8.94, "highest_NQR_line_MHz": 2.58}, "O2": {"Vzz_1e21_V_per_m2": -10.2, "asymmetry": 0.56, "Vzz_axis": "at 89° to its shortest bond (to Ru)", "isotope": "17O", "quadrupole_coupling_size_MHz": 6.31, "highest_NQR_line_MHz": 1.79}}}, "structure": {"cell": {"a": 5.488, "b": 4.544, "c": 5.486, "beta": 110.19}, "sites": [["Pt", "2a", 0, 0, 0], ["Ru", "2d", 0.5, 0, 0.5], ["O", "4e", 0.1547, 0.1834, 0.3513], ["O", "4e", 0.3511, 0.6909, 0.6546]], "relaxed_in": "r²SCAN", "starting_structure": "a calculated one from the Alexandria database"}, "ground_state": {"method": "r²SCAN", "program": "dft", "energy_above_hull_meV_per_atom": 0, "magnetic_order": "antiferromagnetic"}, "notes_on_the_results": {"notes": ["In 10²¹ V/m², Vzz comes out as −14.2 (asymmetry 0.46) at Pt. That isn't given as a value, since it's what is left of large parts that cancel, on which our codes have disagreed.", "By Löwdin's projections, O1's p orbital along the axis of Vzz holds 1.85 electrons, and the two across it 1.53 each on average; O2's p orbital along the axis of Vzz holds 1.78 electrons, and the two across it 1.55 each on average. These counts move charge from anions to cations, so they compare only between sites with like neighbours, and to about 0.03 electron. In our tests such counts followed large changes of a gradient, but not always those of about 10%.", "The remaining notes are on the crystal's structure and ground state.", "Without a U, the gap in r²SCAN of a compound with moments on an open d shell can be several times too narrow."]}, "run_times": {"this_property": ["r²SCAN single point with electric field gradients (24 atoms, 144 k-points, spin-polarised): 37 s on 16 vCPUs (Intel Xeon).", "r²SCAN single point (24 atoms, 144 k-points, spin-polarised): 47 s on 16 vCPUs (AMD EPYC).", "Together these used 22 vCPU-minutes."]}}